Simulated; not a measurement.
{"step": "[CH3][N]1[SiH2]2[N]([CH3])[C]12[CH3]* → [CH3][N]1[SiH]2[N]([CH3])[C]12[CH3]* + H*", "face": "NiSi(010)", "about": "Part of a network of reactions for the thermal atomic layer deposition of NiSi on itself. The slab was cut from the crystal at rev-vdW-DF2's lattice (a = 5.156, b = 3.364, c = 5.600 Å), and is 6.7 Å thick, with its lowest 40% of atoms held and Ni and Si outermost. In rev-vdW-DF2 its surface energy is 16% above that of the lowest face that was tried, (111), at chemical potentials midway between those of the film's equilibria with its two neighbouring solids. In rev-vdW-DF2's tests of this slab with Cl, CO and an adatom, a finer k-mesh than the energies' moved an energy of adsorption by up to 0.01 eV (0.9%), a wider cell (where the site was the same) by 0.05 eV (3.9%), and more held layers by 0.03 eV (2.3%), where the percentages are of those energies' mean size. Large adsorbates in the wide cell also shift the top atoms sideways, by up to 0.5 Å, which those tests don't cover. ", "method": "Plane-wave PAW DFT in our DFT code. rev-vdW-DF2 made the structures and vibrations, from starts that learned potentials proposed, and r²SCAN+rVV10, optB88-vdW and RPBE are single points on those structures. optB88-vdW is close kin to rev-vdW-DF2, so their agreement shows little, and RPBE has no dispersion, so it binds large fragments too weakly. A star marks what is adsorbed. Each fragment is alone in its cell on a clean face, where a film that grows is crowded and rough. Energies are electronic, with no zero-point energy unless they say so. The slab is Ni40Si40, with its lowest 32 atoms held, in a cell of 1.16 nm² by 25 Å, with a dipole correction. Its k-mesh is 2×2 shifted for structures and 3×3 shifted for energies, which are extrapolated from a Gaussian smearing of 0.2 eV. Each energy had a search for lower electronic states. rev-vdW-DF2's also tested for a magnet, and the other methods have spin only where it found one. Wavenumbers are with the slab held still, so by the reduced mass the stretch of a bond to one of its atoms is too low, by up to about half where that atom is much the lighter. Reactants and products are each at their lowest found, and apart, from runs that aren't among those timed here. For a metal complex that any cycle doses, a whole silane, H2, O2, O3 and N2O, that is only among the forms in which it lands from the gas. Atoms count as bonded within 1.22 times the sum of their covalent radii plus 0.1 Å, and hollows of different stacking aren't told apart.", "search": "The learned potential PET-MAD began 18 scans and 40 guesses with the bonds half made, and refined the lowest, which it also tried at 24 other places. Another learned potential climbed from 32 copies of the lowest tops. DFT tried 2 of the lowest paths, and a lower one may exist. Moves between sites and conformers are taken to be faster than the step. One calculator jumped between all these structures, which is the likely cause of any warning on its trajectory's energy.", "known_errors": ["Against 15 barriers of small molecules on Ru, Rh, Ir and NiAl, derived from measurements (three are those of functionals that match molecular beams, one of them RPBE), the mean absolute error was 0.41 eV (46% of the mean size) in rev-vdW-DF2, 0.50 (55%) in r²SCAN+rVV10, 0.35 (39%) in optB88-vdW and 0.16 (18%) in RPBE. On average rev-vdW-DF2 put the 7 from the gas 0.56 eV (77%) too low, the 5 splittings on the surface 0.29 eV (31%) too low and the 3 recombinations 0.28 eV (22%) too high. In rev-vdW-DF2, 29 differences between them of over 0.2 eV (0.87 on average) were 58% off, and 86% had the right sign. So rev-vdW-DF2 missed our pass mark (0.2 eV and 25%, with differences under 50% off and 85% right in sign). RPBE met it. Trends between faces are barely tested. No measured case had a halogen, a precursor or a large ligand, or was on Mo or a silicide.", "A random 162 steps were searched again on PET-MAD alone, about three times as hard and from another seed. In rev-vdW-DF2 its top was over 0.1 eV lower (about 14% of a typical barrier) in 24, and that much higher in 11. Only 10 of the lower ones were converged saddles that lead to the products, and those were at most 0.5 eV lower.", "As a test of the program alone, VASP made r²SCAN+rVV10 single points on the same structures for 1099 steps of smaller fragments without spin. Its barriers differed from our DFT code's by a mean 0.004 eV (0.6% of their mean size), and by at most 0.03."], "outcome": "The top is a saddle that was converged on DFT's forces, with a negative curvature along its mode. DFT relaxations from its two sides gave the structures before and after it. Those could stop at 0.05 eV/Å, so either may be a shelf and no true minimum.", "top_above_the_reactants_eV": {"rev-vdW-DF2": 0.17, "r²SCAN+rVV10": 0.19, "optB88-vdW": 0.15, "RPBE": 0.15, "range": "0.04 eV, 24% of their mean size (0.04 eV without RPBE)"}, "reaction_energy_eV": {"rev-vdW-DF2": -0.44, "r²SCAN+rVV10": -0.51, "optB88-vdW": -0.47, "RPBE": -0.46, "range": "0.07 eV, 15% of their mean size (0.07 eV without RPBE)", "signs": "agree"}, "rates": {"about": "By transition-state theory, at kT/h over the highest in free energy of the top and the two sides, with no tunnelling, diffusion or count of equivalent paths. Where two fragments meet, a constant is per site, and is to be multiplied by both coverages. The adsorbate's atoms vibrate harmonically on a rigid slab, with imaginary modes and those under 50 cm⁻¹ raised to that, which understates the entropy of what is loosely bound.", "°C": [200, 300, 400], "forward": {"rev-vdW-DF2_zero_point_change_to_the_top_eV": -0.03, "rev-vdW-DF2_prefactor_over_the_top_at_300_°C_per_s": "1.3e+13", "log10_rate_constant_per_s": {"rev-vdW-DF2": [11.5, 11.8, 12.1], "r²SCAN+rVV10": [11.3, 11.7, 12.0], "optB88-vdW": [11.7, 12.0, 12.2], "RPBE": [11.7, 12.0, 12.2], "range": [0.4, 0.3, 0.2], "range_without_RPBE": [0.4, 0.3, 0.2]}}, "backward": {"rev-vdW-DF2_zero_point_change_to_the_top_eV": -0.04, "rev-vdW-DF2_prefactor_over_the_top_at_300_°C_per_s": "1.0e+13", "log10_rate_constant_per_s": {"rev-vdW-DF2": [6.8, 7.9, 8.7], "r²SCAN+rVV10": [5.9, 7.2, 8.1], "optB88-vdW": [6.7, 7.9, 8.7], "RPBE": [6.9, 8.0, 8.8], "range": [1.0, 0.8, 0.7], "range_without_RPBE": [0.9, 0.7, 0.6]}}}, "in_rev-vdW-DF2": {"apart": {"[CH3][N]1[SiH2]2[N]([CH3])[C]12[CH3]*": "N to 1 Si; Si to 2 Ni; H to 1 Ni; C to 1 Si", "[CH3][N]1[SiH]2[N]([CH3])[C]12[CH3]*": "Si to 1 Ni; N to 1 Si; C to 1 Si", "H*": "H to 1 Si"}, "along_the_path": {"before": {"eV_against_the_top_on_the_structures_mesh": -0.04, "parting_Si6–H8_Å": 1.76, "bonded": "N to 1 Si; Si to 1 Ni; H to 1 Ni; C to 1 Si"}, "top": {"eV_against_the_top_on_the_structures_mesh": 0.0, "parting_Si6–H8_Å": 2.07, "bonded": "N to 1 Si; Si to 1 Ni; H to 1 Ni; C to 1 Si"}, "after": {"eV_against_the_top_on_the_structures_mesh": -0.18, "parting_Si6–H8_Å": 2.71, "bonded": "N to 1 Si; Si to 1 Ni; H to 2 Ni; C to 1 Si"}}, "at_the_top": {"bonds_to_the_slab_Å": {"N5–Si(s)": [1.89], "Si6–Ni(s)": [2.21], "H8–Ni(s)": [1.52], "C14–Si(s)": [2.06]}, "own_bonds_Å": {"C1–N5": 1.49, "N5–Si6": 1.9, "Si6–H7": 1.5, "Si6–N9": 1.77, "N9–C10": 1.44, "N5–C14": 1.56, "Si6–C14": 2.39, "N9–C14": 1.46, "C14–C15": 1.52}, "bader_charge_e": -0.72, "bader_charges_e": {"C1": 0.27, "N5": -1.48, "Si6": 2.16, "N9": -1.37, "C10": 0.35, "C14": 0.03, "C15": 0.01}, "work_function_eV": {"clean": 5.01, "with_it": 4.07}, "d_band_centre_of_the_bonded_atoms_when_clean_eV": -1.77, "largest_move_of_a_slab_atom_Å": 0.23, "wavenumbers_cm-1": "401i 77 108 123 137 169 218 236 246 260 266 284 317 358 376 394 460 467 574 640 653 701 718 789 846 972 1038 1049 1073 1078 1123 1136 1176 1218 1343 1388 1390 1407 1413 1425 1427 1436 1445 1748 2110 2735 2917 2938 2946 2985 3002 3004 3014 3028", "structure_Å": "C1 0.00 0.00 2.76; H2 -0.89 0.64 2.69; H3 0.47 0.11 3.74; H4 -0.31 -1.05 2.61; N5 0.97 0.35 1.68; Si6 2.66 -0.47 1.98; H7 2.42 -1.48 3.06; H8 4.37 -1.50 1.39; N9 2.81 1.14 2.68; C10 3.95 1.93 3.04; H11 3.66 2.85 3.58; H12 4.55 2.25 2.15; H13 4.61 1.34 3.70; C14 1.70 1.71 1.91; C15 0.88 2.74 2.66; H16 0.63 2.40 3.68; H17 -0.05 2.98 2.12; H18 1.46 3.67 2.75; Si(s) 0.18 0.14 -0.03; Ni(s) 3.77 -0.92 0.12; Si(s) 2.31 2.50 0.11"}}, "doubts": ["Some of these results are doubtful; see the notes after them."], "notes_on_the_results": {"doubts": ["[CH3][N]1[SiH]2[N]([CH3])[C]12[CH3]* has a pose 0.10 eV lower in rev-vdW-DF2 that counts as broken, though its Si–C distance is only 2.55 Å, so its energy depends on where a bond is taken to end."]}, "run_times": ["a search for a fragment's poses with the learned potential PET-MAD (98 atoms): 973 s on 16 vCPUs (Intel Xeon).", "a search for a step's saddles with the learned potential PET-MAD (98 atoms): 824 s on 16 vCPUs (Intel Xeon).", "rev-vdW-DF2 search for a saddle and its ends in our DFT code, with the learned potential PET-MAD choosing the steps (98 atoms): 812 s on 16 vCPUs (Intel Xeon).", "rev-vdW-DF2 relaxation of a slab in our DFT code (80 atoms): 40 s on 16 vCPUs (Intel Xeon).", "rev-vdW-DF2 single point on a slab in our DFT code, with a search for lower electronic states, 3 runs (80 to 98 atoms): 38 to 545 s each on 16 vCPUs (Intel Xeon).", "r²SCAN+rVV10 single point on a slab in our DFT code, with a search for lower electronic states, 2 runs (80 to 98 atoms): 253 to 477 s each on 16 vCPUs (Intel Xeon).", "optB88-vdW single point on a slab in our DFT code, with a search for lower electronic states, 2 runs (80 to 98 atoms): 35 to 55 s each on 16 vCPUs (AMD EPYC).", "RPBE single point on a slab in our DFT code, with a search for lower electronic states, 2 runs (80 to 98 atoms): 28 to 60 s each on 16 vCPUs (AMD EPYC, Intel Xeon).", "searches for saddles and their ends with a learned potential, and not DFT (98 atoms): 28 s on one shared H100.", "rev-vdW-DF2 force constants of an adsorbate by finite differences in our DFT code, 3 runs (98 atoms): 867 to 1,551 s each on 16 vCPUs (Intel Xeon)."]}